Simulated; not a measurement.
{"series": "on β-Si₃N₄(0001) with 6.0 NH₂ and 6.0 NH per nm²: first ZrL₄ binds at N–H and loses L as HL; and in this step N₂H₄ replaces the grafted group's L with NHNH₂, releasing HL", "what_changes": "the ligand L", "about": "These values are gathered from the members' own records, and the series may have further members that aren't given here. A pair of members is compared in the methods that have both. The methods disagree on it if two put it in opposite orders, each by more than any stated margin, and it's otherwise too close to tell if one is within that margin. Signs are counted likewise. A percentage is null where the mean size is within the margin. Agreement between methods doesn't show that they're right.", "quantities": [{"quantity": "the barrier from the lowest earlier minimum on the surface to the saddle, in eV", "methods_and_checks": [{"for": ["Cl"], "about": "Plane-wave PAW DFT on slabs in VASP 6.6.1, with no zero-point terms. A learned potential proposed the structures, r²SCAN+rVV10 converged them, and any other method is a single point on those. This sort of step missed our check against measurements. Against 4 measured apparent activation energies, of silanes with silica's OH and of water with Al–CH₃, with zero-point terms added, r²SCAN+rVV10 was off by 0.27 eV on average (31% of their mean size), and too low in 2. On the same structures the error was 0.26 eV (30%) in HSE06-D3(BJ), 0.28 eV (33%) in rev-vdW-DF2, 0.48 eV (56%) in RPBE. Of 5 differences over 0.3 eV between those cases, r²SCAN+rVV10 had the right sign in 3, and was off by 0.45 eV (55%) on average. One reference was measured in supercritical CO₂, and one is our slope through two measured rates. No barrier of a metal precursor, or on a nitride, was checked. As a rough test of energies, one molecule's ligand exchanges in r²SCAN+rVV10 released this share of a whole cycle's measured heat, which includes the film's condensation: 72% for Al₂O₃. These checks, and any counts of repeated searches, are from calculations in our DFT code, another code. On our DFT code's structures for 81 cases, VASP's barriers and energies differed from that code's by a mean 0.016 eV in r²SCAN+rVV10 (1.4% of their mean size), by 0.009 eV or less in HSE06-D3(BJ) and RPBE (under 1%), and by 0.031 eV in rev-vdW-DF2 (3%). In the 38 quickest of 64 cases that were repeated whole, r²SCAN+rVV10's values differed by a median 0.013 eV (1%). But three of those searches ended with another path or site, and had values up to fourfold, or 1.5 eV, apart. RPBE has no dispersion term, so can put a state that dispersion binds, as it does a large adsorbed molecule, far too high. The methods' agreement is therefore also counted without it."}, {"for": ["NEtMe", "NMe₂"], "about": "Plane-wave PAW DFT on slabs in VASP 6.6.1, with no zero-point terms. A learned potential proposed the structures, r²SCAN+rVV10 converged them, and any other method is a single point on those. This sort of step missed our check against measurements. Against 4 measured apparent activation energies, of silanes with silica's OH and of water with Al–CH₃, with zero-point terms added, r²SCAN+rVV10 was off by 0.27 eV on average (31% of their mean size), and too low in 2. On the same structures the error was 0.26 eV (30%) in HSE06-D3(BJ), 0.28 eV (33%) in rev-vdW-DF2, 0.48 eV (56%) in RPBE. Of 5 differences over 0.3 eV between those cases, r²SCAN+rVV10 had the right sign in 3, and was off by 0.45 eV (55%) on average. One reference was measured in supercritical CO₂, and one is our slope through two measured rates. No barrier of a metal precursor, or on a nitride, was checked. As a rough test of energies, one molecule's ligand exchanges in r²SCAN+rVV10 released this share of a whole cycle's measured heat, which includes the film's condensation: 72% for Al₂O₃. These checks, and any counts of repeated searches, are from calculations in our DFT code, another code. On our DFT code's structures for 81 cases, VASP's barriers and energies differed from that code's by a mean 0.016 eV in r²SCAN+rVV10 (1.4% of their mean size), by 0.009 eV or less in HSE06-D3(BJ) and RPBE (under 1%), and by 0.031 eV in rev-vdW-DF2 (3%). In the 38 quickest of 64 cases that were repeated whole, r²SCAN+rVV10's values differed by a median 0.013 eV (1%). But three of those searches ended with another path or site, and had values up to fourfold, or 1.5 eV, apart. RPBE has no dispersion term, so can put a state that dispersion binds, as it does a large adsorbed molecule, far too high. The methods' agreement is therefore also counted without it. A value “on a cluster” is a hybrid's on the slab, corrected to the named method on a cluster that is cut from it, and so isn't independent of that hybrid's."}], "members": [{"member": "Cl", "note": "Its value was withheld."}, {"member": "NEtMe", "r²SCAN+rVV10": 1.21, "HSE06-D3(BJ)": 1.29, "rev-vdW-DF2": 1.18, "RPBE": 1.13, "ωB97M-V on a cluster": 1.33}, {"member": "NMe₂", "r²SCAN+rVV10": 1.02, "HSE06-D3(BJ)": 1.14, "rev-vdW-DF2": 1.0, "RPBE": 1.34, "ωB97M-V on a cluster": 1.21}], "agreement": {"margin": 0.03, "all methods but RPBE and ωB97M-V on a cluster": {"on_each_member's_sign": {"agree": 2, "disagree": 0}, "on_each_pair's_order": {"agree": 1, "disagree": 0}}, "all methods": {"on_each_member's_sign": {"agree": 2, "disagree": 0}, "on_each_pair's_order": {"agree": 0, "disagree": 1}}, "HSE06-D3(BJ) against r²SCAN+rVV10": {"on_each_member's_sign": {"agree": 2, "disagree": 0}, "on_each_pair's_order": {"agree": 1, "disagree": 0}, "mean_difference": 0.1, "mean_absolute_difference_as_percent_of_the_mean_size": 9.0, "mean_absolute_difference_in_changes_between_members_as_percent_of_their_mean_size": 21.1}, "rev-vdW-DF2 against r²SCAN+rVV10": {"on_each_member's_sign": {"agree": 2, "disagree": 0}, "on_each_pair's_order": {"agree": 1, "disagree": 0}, "mean_difference": -0.025, "mean_absolute_difference_as_percent_of_the_mean_size": 2.2, "mean_absolute_difference_in_changes_between_members_as_percent_of_their_mean_size": 5.3}, "RPBE against r²SCAN+rVV10": {"on_each_member's_sign": {"agree": 2, "disagree": 0}, "on_each_pair's_order": {"agree": 0, "disagree": 1}, "mean_difference": 0.12, "mean_absolute_difference_as_percent_of_the_mean_size": 17.9, "mean_absolute_difference_in_changes_between_members_as_percent_of_their_mean_size": 210.5}, "ωB97M-V on a cluster against r²SCAN+rVV10": {"on_each_member's_sign": {"agree": 2, "disagree": 0}, "on_each_pair's_order": {"agree": 1, "disagree": 0}, "mean_difference": 0.155, "mean_absolute_difference_as_percent_of_the_mean_size": 13.9, "mean_absolute_difference_in_changes_between_members_as_percent_of_their_mean_size": 36.8}}}, {"quantity": "the largest rise on the whole way from the reactants to the products, any desorption included, in eV", "methods_and_checks": [{"for": ["Cl"], "about": "Plane-wave PAW DFT on slabs in VASP 6.6.1, with no zero-point terms. A learned potential proposed the structures, r²SCAN+rVV10 converged them, and any other method is a single point on those. This sort of step missed our check against measurements. Against 4 measured apparent activation energies, of silanes with silica's OH and of water with Al–CH₃, with zero-point terms added, r²SCAN+rVV10 was off by 0.27 eV on average (31% of their mean size), and too low in 2. On the same structures the error was 0.26 eV (30%) in HSE06-D3(BJ), 0.28 eV (33%) in rev-vdW-DF2, 0.48 eV (56%) in RPBE. Of 5 differences over 0.3 eV between those cases, r²SCAN+rVV10 had the right sign in 3, and was off by 0.45 eV (55%) on average. One reference was measured in supercritical CO₂, and one is our slope through two measured rates. No barrier of a metal precursor, or on a nitride, was checked. As a rough test of energies, one molecule's ligand exchanges in r²SCAN+rVV10 released this share of a whole cycle's measured heat, which includes the film's condensation: 72% for Al₂O₃. These checks, and any counts of repeated searches, are from calculations in our DFT code, another code. On our DFT code's structures for 81 cases, VASP's barriers and energies differed from that code's by a mean 0.016 eV in r²SCAN+rVV10 (1.4% of their mean size), by 0.009 eV or less in HSE06-D3(BJ) and RPBE (under 1%), and by 0.031 eV in rev-vdW-DF2 (3%). In the 38 quickest of 64 cases that were repeated whole, r²SCAN+rVV10's values differed by a median 0.013 eV (1%). But three of those searches ended with another path or site, and had values up to fourfold, or 1.5 eV, apart. RPBE has no dispersion term, so can put a state that dispersion binds, as it does a large adsorbed molecule, far too high. The methods' agreement is therefore also counted without it."}, {"for": ["NEtMe", "NMe₂"], "about": "Plane-wave PAW DFT on slabs in VASP 6.6.1, with no zero-point terms. A learned potential proposed the structures, r²SCAN+rVV10 converged them, and any other method is a single point on those. This sort of step missed our check against measurements. Against 4 measured apparent activation energies, of silanes with silica's OH and of water with Al–CH₃, with zero-point terms added, r²SCAN+rVV10 was off by 0.27 eV on average (31% of their mean size), and too low in 2. On the same structures the error was 0.26 eV (30%) in HSE06-D3(BJ), 0.28 eV (33%) in rev-vdW-DF2, 0.48 eV (56%) in RPBE. Of 5 differences over 0.3 eV between those cases, r²SCAN+rVV10 had the right sign in 3, and was off by 0.45 eV (55%) on average. One reference was measured in supercritical CO₂, and one is our slope through two measured rates. No barrier of a metal precursor, or on a nitride, was checked. As a rough test of energies, one molecule's ligand exchanges in r²SCAN+rVV10 released this share of a whole cycle's measured heat, which includes the film's condensation: 72% for Al₂O₃. These checks, and any counts of repeated searches, are from calculations in our DFT code, another code. On our DFT code's structures for 81 cases, VASP's barriers and energies differed from that code's by a mean 0.016 eV in r²SCAN+rVV10 (1.4% of their mean size), by 0.009 eV or less in HSE06-D3(BJ) and RPBE (under 1%), and by 0.031 eV in rev-vdW-DF2 (3%). In the 38 quickest of 64 cases that were repeated whole, r²SCAN+rVV10's values differed by a median 0.013 eV (1%). But three of those searches ended with another path or site, and had values up to fourfold, or 1.5 eV, apart. RPBE has no dispersion term, so can put a state that dispersion binds, as it does a large adsorbed molecule, far too high. The methods' agreement is therefore also counted without it. A value “on a cluster” is a hybrid's on the slab, corrected to the named method on a cluster that is cut from it, and so isn't independent of that hybrid's."}], "members": [{"member": "Cl", "note": "Its value was withheld."}, {"member": "NEtMe", "r²SCAN+rVV10": 1.21, "HSE06-D3(BJ)": 1.29, "rev-vdW-DF2": 1.18, "RPBE": 1.13, "ωB97M-V on a cluster": 1.33}, {"member": "NMe₂", "r²SCAN+rVV10": 1.02, "HSE06-D3(BJ)": 1.14, "rev-vdW-DF2": 1.0, "RPBE": 1.34, "ωB97M-V on a cluster": 1.21}], "agreement": {"margin": 0.03, "all methods but RPBE and ωB97M-V on a cluster": {"on_each_member's_sign": {"agree": 2, "disagree": 0}, "on_each_pair's_order": {"agree": 1, "disagree": 0}}, "all methods": {"on_each_member's_sign": {"agree": 2, "disagree": 0}, "on_each_pair's_order": {"agree": 0, "disagree": 1}}, "HSE06-D3(BJ) against r²SCAN+rVV10": {"on_each_member's_sign": {"agree": 2, "disagree": 0}, "on_each_pair's_order": {"agree": 1, "disagree": 0}, "mean_difference": 0.1, "mean_absolute_difference_as_percent_of_the_mean_size": 9.0, "mean_absolute_difference_in_changes_between_members_as_percent_of_their_mean_size": 21.1}, "rev-vdW-DF2 against r²SCAN+rVV10": {"on_each_member's_sign": {"agree": 2, "disagree": 0}, "on_each_pair's_order": {"agree": 1, "disagree": 0}, "mean_difference": -0.025, "mean_absolute_difference_as_percent_of_the_mean_size": 2.2, "mean_absolute_difference_in_changes_between_members_as_percent_of_their_mean_size": 5.3}, "RPBE against r²SCAN+rVV10": {"on_each_member's_sign": {"agree": 2, "disagree": 0}, "on_each_pair's_order": {"agree": 0, "disagree": 1}, "mean_difference": 0.12, "mean_absolute_difference_as_percent_of_the_mean_size": 17.9, "mean_absolute_difference_in_changes_between_members_as_percent_of_their_mean_size": 210.5}, "ωB97M-V on a cluster against r²SCAN+rVV10": {"on_each_member's_sign": {"agree": 2, "disagree": 0}, "on_each_pair's_order": {"agree": 1, "disagree": 0}, "mean_difference": 0.155, "mean_absolute_difference_as_percent_of_the_mean_size": 13.9, "mean_absolute_difference_in_changes_between_members_as_percent_of_their_mean_size": 36.8}}}, {"quantity": "the saddle's energy from the gas, in eV"}, {"quantity": "the adsorption energy, in eV", "methods_and_checks": [{"for": ["Cl"], "about": "Plane-wave PAW DFT on slabs in VASP 6.6.1, with no zero-point terms. A learned potential proposed the structures, r²SCAN+rVV10 converged them, and any other method is a single point on those. This sort of step missed our check against measurements. Against 4 measured apparent activation energies, of silanes with silica's OH and of water with Al–CH₃, with zero-point terms added, r²SCAN+rVV10 was off by 0.27 eV on average (31% of their mean size), and too low in 2. On the same structures the error was 0.26 eV (30%) in HSE06-D3(BJ), 0.28 eV (33%) in rev-vdW-DF2, 0.48 eV (56%) in RPBE. Of 5 differences over 0.3 eV between those cases, r²SCAN+rVV10 had the right sign in 3, and was off by 0.45 eV (55%) on average. One reference was measured in supercritical CO₂, and one is our slope through two measured rates. No barrier of a metal precursor, or on a nitride, was checked. As a rough test of energies, one molecule's ligand exchanges in r²SCAN+rVV10 released this share of a whole cycle's measured heat, which includes the film's condensation: 72% for Al₂O₃. These checks, and any counts of repeated searches, are from calculations in our DFT code, another code. On our DFT code's structures for 81 cases, VASP's barriers and energies differed from that code's by a mean 0.016 eV in r²SCAN+rVV10 (1.4% of their mean size), by 0.009 eV or less in HSE06-D3(BJ) and RPBE (under 1%), and by 0.031 eV in rev-vdW-DF2 (3%). In the 38 quickest of 64 cases that were repeated whole, r²SCAN+rVV10's values differed by a median 0.013 eV (1%). But three of those searches ended with another path or site, and had values up to fourfold, or 1.5 eV, apart. RPBE has no dispersion term, so can put a state that dispersion binds, as it does a large adsorbed molecule, far too high. The methods' agreement is therefore also counted without it."}, {"for": ["NEtMe", "NMe₂"], "about": "Plane-wave PAW DFT on slabs in VASP 6.6.1, with no zero-point terms. A learned potential proposed the structures, r²SCAN+rVV10 converged them, and any other method is a single point on those. This sort of step missed our check against measurements. Against 4 measured apparent activation energies, of silanes with silica's OH and of water with Al–CH₃, with zero-point terms added, r²SCAN+rVV10 was off by 0.27 eV on average (31% of their mean size), and too low in 2. On the same structures the error was 0.26 eV (30%) in HSE06-D3(BJ), 0.28 eV (33%) in rev-vdW-DF2, 0.48 eV (56%) in RPBE. Of 5 differences over 0.3 eV between those cases, r²SCAN+rVV10 had the right sign in 3, and was off by 0.45 eV (55%) on average. One reference was measured in supercritical CO₂, and one is our slope through two measured rates. No barrier of a metal precursor, or on a nitride, was checked. As a rough test of energies, one molecule's ligand exchanges in r²SCAN+rVV10 released this share of a whole cycle's measured heat, which includes the film's condensation: 72% for Al₂O₃. These checks, and any counts of repeated searches, are from calculations in our DFT code, another code. On our DFT code's structures for 81 cases, VASP's barriers and energies differed from that code's by a mean 0.016 eV in r²SCAN+rVV10 (1.4% of their mean size), by 0.009 eV or less in HSE06-D3(BJ) and RPBE (under 1%), and by 0.031 eV in rev-vdW-DF2 (3%). In the 38 quickest of 64 cases that were repeated whole, r²SCAN+rVV10's values differed by a median 0.013 eV (1%). But three of those searches ended with another path or site, and had values up to fourfold, or 1.5 eV, apart. RPBE has no dispersion term, so can put a state that dispersion binds, as it does a large adsorbed molecule, far too high. The methods' agreement is therefore also counted without it. A value “on a cluster” is a hybrid's on the slab, corrected to the named method on a cluster that is cut from it, and so isn't independent of that hybrid's."}], "members": [{"member": "Cl", "note": "Its own record lists a doubt.", "r²SCAN+rVV10": -0.73, "HSE06-D3(BJ)": -0.7, "rev-vdW-DF2": -0.67, "RPBE": -0.11}, {"member": "NEtMe", "note": "In its adsorbed state a bond of the surface's own has already changed.", "r²SCAN+rVV10": -0.86, "HSE06-D3(BJ)": -0.8, "rev-vdW-DF2": -0.77, "RPBE": -0.12, "ωB97M-V on a cluster": -0.78}, {"member": "NMe₂", "note": "In its adsorbed state a bond of the surface's own has already changed.", "r²SCAN+rVV10": -0.91, "HSE06-D3(BJ)": -0.86, "rev-vdW-DF2": -0.82, "RPBE": -0.28, "ωB97M-V on a cluster": -0.86}], "agreement": {"margin": 0.03, "all methods but RPBE and ωB97M-V on a cluster": {"on_each_member's_sign": {"agree": 3, "disagree": 0}, "on_each_pair's_order": {"agree": 3, "disagree": 0}}, "all methods": {"on_each_member's_sign": {"agree": 3, "disagree": 0}, "on_each_pair's_order": {"agree": 2, "disagree": 0, "too_close_to_tell": 1}}, "HSE06-D3(BJ) against r²SCAN+rVV10": {"on_each_member's_sign": {"agree": 3, "disagree": 0}, "on_each_pair's_order": {"agree": 3, "disagree": 0}, "mean_difference": 0.0467, "mean_absolute_difference_as_percent_of_the_mean_size": 5.6, "mean_absolute_difference_in_changes_between_members_as_percent_of_their_mean_size": 16.7}, "rev-vdW-DF2 against r²SCAN+rVV10": {"on_each_member's_sign": {"agree": 3, "disagree": 0}, "on_each_pair's_order": {"agree": 3, "disagree": 0}, "mean_difference": 0.08, "mean_absolute_difference_as_percent_of_the_mean_size": 9.6, "mean_absolute_difference_in_changes_between_members_as_percent_of_their_mean_size": 16.7}, "RPBE against r²SCAN+rVV10": {"on_each_member's_sign": {"agree": 3, "disagree": 0}, "on_each_pair's_order": {"agree": 2, "disagree": 0, "too_close_to_tell": 1}, "mean_difference": 0.663, "mean_absolute_difference_as_percent_of_the_mean_size": 79.6, "mean_absolute_difference_in_changes_between_members_as_percent_of_their_mean_size": 66.7}, "ωB97M-V on a cluster against r²SCAN+rVV10": {"on_each_member's_sign": {"agree": 2, "disagree": 0}, "on_each_pair's_order": {"agree": 1, "disagree": 0}, "mean_difference": 0.065, "mean_absolute_difference_as_percent_of_the_mean_size": 7.3, "mean_absolute_difference_in_changes_between_members_as_percent_of_their_mean_size": 60.0}}}, {"quantity": "the reaction energy, in eV"}]}